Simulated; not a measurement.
{"formula": "Y3CoSi2", "space_group": "Pnma", "property": "plasma frequency and Fermi velocity", "method": {"name": "r²SCAN", "program": "The DFT code and BoltzTraP2 26.3.1", "known_error": "In our tests on 28 metals, its plasma frequencies missed the measured ones by 13% in the median and were mostly too high, most of all in the magnets Fe and FeSn, at 1.7 and 2.6 times the measured."}, "notes": ["BoltzTraP2 interpolated the bands from 500 irreducible k-points. The sums over the Fermi surface are at 300 K, without spin–orbit coupling. The plasma frequency is Drude's, unscreened. All electrons are taken to have one mean free path λ, which isn't calculated. Correlations that make electrons heavier are left out.", "These are the figures of the magnetic order that is given, and can change much with that order.", "The remaining notes are on the crystal's structure and ground state.", "r²SCAN puts the magnetic metals Cr, Fe and Co too low in energy beside many of their compounds, so one that has been made can seem unstable, most of all where that element is among its competing phases.", "r²SCAN can give a metal moments that are too large, or that the real one lacks, and can choose the wrong order."], "values": {"plasma_frequency_eV": 1.68, "rms_fermi_velocity_1e5_m_per_s": 2.17, "resistivity_times_mean_free_path_1e-16_ohm_m2": 40.3, "lowest_plasma_frequency_eV": 0.91, "highest_plasma_frequency_eV": 2.48, "resistivity_times_mean_free_path_along_best_axis_1e-16_ohm_m2": 20.0, "resistivity_times_mean_free_path_along_worst_axis_1e-16_ohm_m2": 112, "spin_polarisation_of_current_percent": 44}, "structure": {"cell": {"a": 11.327, "b": 4.104, "c": 11.295}, "sites": [["Y", "4c", 0.0611, 0.25, 0.1207], ["Y", "4c", 0.2131, 0.25, 0.8015], ["Y", "4c", 0.3842, 0.25, 0.0582], ["Co", "4c", 0.1292, 0.25, 0.3578], ["Si", "4c", 0.2985, 0.25, 0.4889], ["Si", "4c", 0.4703, 0.25, 0.8137]], "relaxed_in": "r²SCAN", "starting_structure": "a calculated one from the Alexandria database"}, "ground_state": {"method": "r²SCAN", "program": "dft", "energy_above_hull_meV_per_atom": 13, "magnetic_order": "ferrimagnetic"}, "notes_on_the_results": {"notes": ["The plasma frequency is 2.48 eV along b, 1.23 along c and 0.91 along a, with a root mean square of 1.68.", "The resistivity times λ is 20.0 × 10⁻¹⁶ Ω m² along b, 64.7 along c and 112 along a, with a harmonic mean of 40.3.", "The mean plasma frequency is 1.43 eV for the majority spin and 0.89 eV for the minority spin, which add in squares. In these sums the two spins have 0.41 and 0.10 states per eV and atom, with root-mean-square velocities of 2.05 and 2.60 × 10⁵ m/s. With one relaxation time, the current's spin polarisation is 44%, in favour of the majority spin."]}, "run_times": {"this_property": ["r²SCAN single point with band energies, 8 runs (24 atoms, 192 k-points, spin-polarised): from 62 s (bands at 36 k-points) to 2.5 min (bands at 320 k-points) on 16 vCPUs (AMD EPYC), summing to 14 min.", "BoltzTraP2, band interpolation and Boltzmann transport, 4 runs (24 atoms, 26 bands): from 3 s (36 irreducible k-points) to 6 s (500 irreducible k-points) on 4 vCPUs (AMD EPYC), summing to 15 s.", "Together these used 3.8 vCPU-hours."]}}